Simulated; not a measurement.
{"formula": "La3Rh7Ge2", "space_group": "R-3m", "property": "optical response and colour of a metal", "method": {"name": "r²SCAN", "program": "dft", "known_error": "In our tests on 21 metals, its reflectance near 633 nm missed the measured one by 4 percentage points in the median, but by 19 to 28 in copper, TiN and AuAl₂, and in an earlier test by 38 in VN."}, "notes": ["The spectrum is that of independent particles, without local fields or spin–orbit coupling. The free electrons' damping isn't calculated, but taken as 0.1 eV. The transitions between bands are smeared by 0.1 eV, and their lifetimes, which would smooth peaks and dips, are left out.", "A reflectance is a flat surface's at normal incidence, and the colour is that of its mirror reflection in daylight. They and ε are means over polarisations. The film is free-standing and has that mean ε, and the sunlight is AM1.5G. The sphere is far smaller than the wavelength, and a value for a range is a mean over photon energy.", "r²SCAN misplaces the f levels of La, so the transitions from or to them are unreliable.", "The lowest plasmon is taken as the first energy at which ε₁ rises through zero with an ε₂ under 2, or under 5 if that zero is sharp. The strongest peak of energy loss can lie far higher. Over 8 eV ε₁ often grazes zero, so the plasmon can be many eV wide, and another zero could have counted. Its energy hasn't been tested against measurement."], "values": {"unscreened_plasma_energy_of_free_electrons_eV": 2.87, "least_unscreened_plasma_energy_over_polarisations_eV": 2.56, "polarisation_of_plasmon_and_onset": "along c", "lowest_plasmon_eV": 10.53, "interband_onset_eV": null, "reflectance_percent": {"450 nm": 54, "550 nm": 58, "633 nm": 63, "650 nm": 64}, "permittivity_at_633_nm": {"ε1": -5.8, "ε2": 25}, "interband_ε2": {"0.5 eV": 71, "0.75 eV": 63, "1 eV": 47, "1.25 eV": 43, "1.5 eV": 37, "2 eV": 24, "3 eV": 15, "5 eV": 7.8}, "plasmonic_quality_−ε1/ε2_at_633_nm": 0.23, "colour_CIELAB": {"L*": 81, "a*": 1, "b*": 5, "C*": 5}, "sunlight_absorbed_by_an_opaque_piece_percent": 38, "daylight_through_a_10_nm_film_percent": 21, "width_of_hyperbolic_range_eV": 0.0, "absorption_of_a_small_sphere_in_water_um2_per_um3": {"400 to 700 nm": 14, "700 to 1350 nm": 3.3}, "mean_interband_ε2_from_800_to_2500_nm": 51}, "structure": {"cell": {"a": 5.57, "c": 24.407}, "sites": [["La", "3a", 0, 0, 0], ["La", "6c", 0, 0, 0.1411], ["Rh", "3b", 0, 0, 0.5], ["Rh", "18h", 0.1648, 0.8352, 0.4102], ["Ge", "6c", 0, 0, 0.3328]], "relaxed_in": "r²SCAN", "starting_structure": "a calculated one from the Alexandria database"}, "ground_state": {"method": "r²SCAN", "program": "dft", "energy_above_hull_meV_per_atom": 42, "magnetic_order": "none"}, "notes_on_the_results": {"notes": ["The free electrons' plasma energy is 2.87 eV (2.6 across c and 3.4 along c). The plasmon is given for light polarised along c, where the crystal conducts best. That polarisation's ε₁ first rises through zero at 0.35 eV, but with an ε₂ of 133 that is too damped to count as a plasmon. The lowest zero that is sharp, or has little loss, is the plasmon at 10.53 eV.", "For light polarised along c, the ε₂ of the transitions between bands is already over 1 at 0.3 eV, the lowest energy that is looked at, so no onset is given. A clear window, in which it stays under 1 just above the plasmon, is looked for only where the plasmon lies under 5 eV.", "At 633 nm, depending on the polarisation, it reflects 60% across c and 69% along c, a contrast of 9 points.", "The absorption of a small sphere of it in water has no strong, clear peak between 0.5 and 5 eV, but rises to 66 μm² per μm³ by 5 eV. The sphere's plasmon needs ε₁ near −3.5 and a small ε₂.", "From 0.80 eV to 1.82 eV, ε₁ is negative for one polarisation and positive for another, and that is the widest of several such stretches. But to count as hyperbolic it has to be larger in size than ε₂ in both, and no such range is 0.05 eV wide. Within that stretch it comes nearest at 1.34 eV, where ε is 12 + 35i across c and −21 + 57i along c."]}, "run_times": {"this_property": ["r²SCAN single point with independent-particle optics (12 atoms, 320 k-points, 227 bands, k·p interpolation between the k-points): 2.2 min on 4 vCPUs (AMD EPYC)."]}}